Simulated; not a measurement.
{"formula": "Mg4TeSe3", "space_group": "R3m", "property": "point defect", "of": {"defect": "interstitial Se"}, "method": {"name": "HSE06 supercell at one k-point, with the atoms held where r²SCAN+rVV10 left them after a search in PBEsol, and corrected for its size", "program": "VASP 6.6.1, with our DFT code for the band gap and the permittivities, and pydefect 0.10.1 for the correction", "known_error": "This sort of defect wasn't checked systematically, but donors' levels deeper than 0.1 eV were 0.3 eV from measured ones on average, and anion vacancies' 0.5 eV."}, "notes": ["Charges from 0 to −2 were calculated, in a supercell of 56 atoms whose images lie 11.3 Å apart. There, at one mean-value k-point, away from Γ, VASP relaxed nine defect structures with PBEsol, and then, with r²SCAN+rVV10, the best at each charge that the defect held. A relaxation stops, often at its first step in the second functional, once it is predicted to gain under 4 meV more in the first or 8 meV in the second, and that gain is counted. One that runs out of steps may have up to 50 meV left. The size correction (after Kumagai and Oba) uses a static permittivity of 6.9.", "Only its likeliest places were calculated, so a lower one may have been missed. Only the nearest neighbours are listed, so longer bonds may be left out.", "The remaining notes are on the crystal's structure and ground state.", "The gap in r²SCAN+rVV10 is typically 20 to 30% too narrow, by our tests.", "With spin–orbit coupling a gap in r²SCAN+rVV10 is usually too narrow, so it needn't be nearer the real one than the gap without."], "caution": "Some of these results are doubtful; see the notes after them.", "values": {"host_band_gap_eV": 2.46, "stable_charges": [0, -2], "further_charges_may_be_stable": true, "transition_levels": [{"charges": "0/-2", "above_valence_band_eV": 2.09, "below_conduction_band_eV": 0.36}]}, "structure": {"cell": {"a": 4.278, "c": 42.023}, "sites": [["Mg", "3a", 0, 0, 0], ["Mg", "3a", 0, 0, 0.2403], ["Mg", "3a", 0, 0, 0.4936], ["Mg", "3a", 0, 0, 0.7467], ["Te", "3a", 0, 0, 0.3065], ["Se", "3a", 0, 0, 0.0611], ["Se", "3a", 0, 0, 0.5547], ["Se", "3a", 0, 0, 0.8078]], "relaxed_in": "r²SCAN+rVV10", "starting_structure": "a calculated one, made by putting other elements into a structure from the Materials Project or the Crystallography Open Database and relaxing it with the learned potential PET-OMat"}, "ground_state": {"method": "r²SCAN+rVV10", "program": "our DFT code", "energy_above_hull_meV_per_atom": 37, "magnetic_order": "none"}, "notes_on_the_results": {"notes": ["VASP then ran HSE06 on four of the defect's structures and on the perfect cell, with the atoms held. Those are the states that were stable in r²SCAN or might become so, and the hybrid hasn't tested any other charge. The valence-band top is the perfect cell's highest level, moved by r²SCAN's step from its k-point to the true top, and the gap of 2.5 eV is HSE06's by our DFT code. These values leave out spin–orbit coupling, which narrows the ground state's gap by 0.27 eV.", "As the Fermi level rises through the gap, the defect's charge goes from 0 to −2. (0/−2) lies 2.09 eV above the valence-band top and 0.36 eV below the conduction-band bottom. It takes more than one electron at once, but there the charge −1 lies 0.04 eV higher, so near that a negative U isn't shown. No positive state was found to be stable in the gap.", "Counting from the valence-band top, the study from r²SCAN+rVV10's energies, in the same gap, has (0/−1) at 2.00 eV; (−1/−2) at 2.04 eV.", "At a charge of −2, it has 4 Mg at 2.40 to 2.46 Å. At a charge of 0, it has 1 Se at 2.41 Å and 3 Mg at 2.50 to 2.71 Å, and one Se atom has moved 1.2 Å away from it.", "No run was made at a positive charge, since the search stops where PBEsol shows no level of the defect's own for more holes, so such a state isn't ruled out.", "HSE06 often makes so wide a gap too narrow, by a few tenths of an eV or, in the widest, by over 2 eV, so levels may lie further from one edge or both than is given, and one just inside the true gap may be missed."]}, "run_times": {"this_property": ["Our DFT code, r²SCAN single point, 2 runs (8 atoms): 5 s (49 k-points) and 6 s (196 k-points) on 4 vCPUs (AMD EPYC 9R45).", "Our DFT code, r²SCAN single point with band energies, 3 runs (8 atoms): from 6 s (49 k-points, bands at 8 k-points) to 15 s (49 k-points, bands at 41 k-points) on 4 vCPUs, summing to 30 s.", "Our DFT code, HSE06 single point with band energies (8 atoms, 49 k-points, bands at 1 k-point): 48 s on 16 vCPUs (Intel Xeon).", "Our DFT code, r²SCAN DFPT Γ-point phonons, permittivity and Born charges with their ground state (8 atoms, 100 k-points, further k-points of its own for the field's response): 5 s on one H100 GPU.", "pydefect, finite-size charge corrections, 18 runs: 2 to 4 s each on 4 vCPUs, summing to 46 s.", "Its runs, timed or not, include those on the perfect crystal, and the semilocal search for the defect's structures."]}}